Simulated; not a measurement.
{"formula": "LiAc3Fe2O9", "space_group": "P-3m1", "property": "magnetic ordering temperature, exchange couplings and magnons", "method": {"name": "r²SCAN linear response, with a classical Monte Carlo", "program": "The DFT code and UppASD 6.0.2", "known_error": "For each of ten metals of 3d elements in our tests, it gave too high an ordering temperature, by a factor of up to two, and for SrFeO₃ by four."}, "notes": ["These values belong to the calculated collinear order, which may well not be the real one, and another order would have others.", "The spins are turned slightly, with all the electrons free to relax, and the energy is mapped on E = −Σ J e·e over pairs of unit vectors, so a positive J favours parallel spins.", "The response is on a k-mesh of 486 points, with 162 empty bands and a smearing of 0.1 eV.", "The response leaves out the U with which the crystal was relaxed.", "The model leaves out anisotropy, which can hold a collinear order against a small gain.", "The Curie–Weiss temperature is much rougher than an ordering temperature, and can have the wrong sign where couplings compete.", "A coupling's neighbours are the number of such pairs that an atom of its first site has, on average.", "An element's sites are numbered as they come in the structure.", "The values leave out spin–orbit coupling.", "The remaining notes are on the crystal's structure and ground state.", "r²SCAN+U can choose the wrong magnetic order, or give one to a crystal that really has none."], "caution": "Some of these results are doubtful; see the notes after them.", "values": {"curie_temperature_K": null, "mean_field_temperature_K": null, "curie_weiss_temperature_K": 602, "model_keeps_the_order": false, "magnon_bandwidth_meV": null, "mean_spins_with_what_they_induce_μB": {"Fe": 3.98}, "chief_couplings": [{"pair": "Fe–Fe", "distance_Å": 3.96, "neighbours": 3, "J_meV": 53.7}, {"pair": "Fe–Fe", "distance_Å": 5.51, "neighbours": 3, "J_meV": -0.7}, {"pair": "Fe–Fe", "distance_Å": 5.55, "neighbours": 6, "J_meV": -0.42}]}, "structure": {"cell": {"a": 5.551, "c": 6.812}, "sites": [["Li", "1a", 0, 0, 0], ["Fe", "2d", "1/3", "2/3", 0.329], ["Ac", "1b", 0, 0, 0.5], ["Ac", "2d", "1/3", "2/3", 0.844], ["O", "3f", 0.5, 0, 0.5], ["O", "6i", 0.1718, 0.8282, 0.1754]], "relaxed_in": "r²SCAN+U (U = 2.5 eV on Fe)", "starting_structure": "a calculated one from the Alexandria database"}, "ground_state": {"method": "r²SCAN+U", "program": "dft", "energy_above_hull_meV_per_atom": 29, "magnetic_order": "ferromagnetic"}, "notes_on_the_results": {"notes": ["An oxide or a halide without a gap is often a false metal, whose couplings can be far from the real crystal's.", "In this calculation it is a metal. The moment on O2 (0.13 μB) counts as induced, and not as a spin.", "All of one atom's couplings add up to: Fe +156 meV. The model fades them out between 7 and 14 Å, and each sum is of the faded ones, though the chief couplings are given whole.", "Cooled in UppASD, the model ends in another collinear order, 3.0 meV per spin below this order. That gain is 3.7% of the cooled state's energy. In that state the Fe–Fe pairs at 5.51 Å that are parallel in this order have a mean cosine of −1.00, and the Fe–Fe pairs at 8.79 Å that are parallel in this order have a mean cosine of −0.33.", "In a classical Monte Carlo (UppASD) the cooled state orders at 296 K, against 625 K in mean field. Since that state isn't the collinear order that was calculated, neither of its temperatures is given as a value.", "The remaining notes are on the crystal's structure and ground state.", "The Fe ions lie on a symmetry axis and, by a rough count from the net moment, may have their d level partly filled, and no run started from a Jahn–Teller distortion that alternates from ion to ion. So r²SCAN+U could have missed a gap that needs such a distortion, or an order of the orbitals or charges.", "The crystal comes out as a metal with its U, which suits insulators: a U favours moments, and an order of charges or orbitals that would open a gap can be missed."]}, "run_times": {"this_property": ["r²SCAN single point (15 atoms, 100 k-points, spin-polarised, light settings): 28 s on 4 vCPUs (Intel Xeon).", "r²SCAN single point with exchange couplings (15 atoms, 486 k-points, spin-polarised): 20 min on 16 vCPUs (Intel Xeon).", "UppASD, classical Heisenberg Monte Carlo temperature scan with the model's ground state (2 spins and 118 couplings per cell, supercells of some thousands of spins): 23 s on 16 vCPUs (AMD EPYC).", "Together these used 5.6 vCPU-hours."]}}